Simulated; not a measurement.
{"formula": "Ti2CrIr", "space_group": "P4/mmm", "property": "electric field gradients and quadrupole couplings", "method": {"name": "r²SCAN", "program": "dft", "known_error": "These runs use the DFT code's usual PAW data, as the ground state did."}, "notes": ["The gradients are for atoms at rest. Vzz is the tensor's principal value of largest size. A coupling is the size of eQVzz/h, for the isotope's tabulated quadrupole moment Q (Stone, IAEA, INDC(NDS)-0833, 2021).", "Spin–orbit coupling is left out, which can move the gradients at and beside Ir. In our tests it moved some heavy elements' by next to nothing, and Bi's in Bi₂Se₃ by over half.", "The gradients are those of the magnetic state, whose order, uneven filling of the orbitals or slight distortion can give a site a gradient or an asymmetry that the structure's symmetry forbids. Where it makes a site's atoms differ, the largest is given. An NQR line leaves out the hyperfine field of that order, which would split it.", "The remaining notes are on the crystal's structure and ground state.", "r²SCAN puts the magnetic metals Cr, Fe and Co too low in energy beside many of their compounds, so one that has been made can seem unstable, most of all where that element is among its competing phases.", "r²SCAN can give a metal moments that are too large, or that the real one lacks, and can choose the wrong order."], "caution": "Some of these results are doubtful; see the notes after them.", "structure": {"cell": {"a": 4.369, "c": 3.028}, "sites": [["Ti", "2e", 0, 0.5, 0.5], ["Cr", "1a", 0, 0, 0], ["Ir", "1c", 0.5, 0.5, 0]], "relaxed_in": "r²SCAN", "starting_structure": "a calculated one from the Open Quantum Materials Database"}, "values": {"sites": {"Ti": {"Vzz_1e21_V_per_m2": 1.34, "asymmetry": 0.8, "isotope": "49Ti", "quadrupole_coupling_size_MHz": 7.99, "highest_NQR_line_MHz": 1.6}, "Cr": {"Vzz_1e21_V_per_m2": -2.85, "asymmetry": 0.0, "isotope": "53Cr", "quadrupole_coupling_size_MHz": 10.3, "highest_NQR_line_MHz": 5.17}, "Ir": {"Vzz_1e21_V_per_m2": 20.0, "asymmetry": 0.0, "Vzz_axis": "along c", "isotope": "191Ir", "quadrupole_coupling_size_MHz": 396, "highest_NQR_line_MHz": 198}}}, "ground_state": {"method": "r²SCAN", "program": "dft", "energy_above_hull_meV_per_atom": 18, "magnetic_order": "ferromagnetic"}, "notes_on_the_results": {"notes": ["By Löwdin's projections in the DFT code, Ir's d orbitals hold 7.95 electrons, and dxy + dx²−y² − (dxz + dyz)/2 − dz² is +0.05, with z along the axis of Vzz. These counts move charge from anions to cations, so they compare only between sites with like neighbours, and to about 0.03 electron. A positive imbalance makes Vzz more positive, but uneven p orbitals, which aren't counted, often outweigh it.", "The gradient at Ir is less sure than the known error says.", "At Ti and Cr, a coarser mesh of k-points may change the gradient by up to a quarter, or by 0.04 × 10²¹ V/m² where it is small.", "The remaining notes are on the crystal's structure and ground state.", "Another structure of this formula, one from the Materials Project in space group Fm-3m, lies 11 meV per atom below the crystal."]}, "run_times": {"this_property": ["r²SCAN single point with electric field gradients (4 atoms, 16,848 k-points, spin-polarised): 2.1 min on 16 vCPUs (Intel Xeon).", "r²SCAN single point with electric field gradients on a coarser k-mesh as a check (4 atoms, 6,422 k-points, spin-polarised): 64 s on 4 vCPUs (Intel Xeon).", "r²SCAN single point (4 atoms, 3,564 k-points, spin-polarised): 1.8 min on 4 vCPUs (Intel Xeon).", "Together these used 45 vCPU-minutes."]}}